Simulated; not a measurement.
{"formula": "BP", "crystal": "BP", "space_group": "F-43m", "property": "how much a point defect lowers the lattice thermal conductivity", "of": {"defect": "Mg on B's site", "site": "4a (0, 0, 0)", "charge": 1, "unpaired_electrons": 0, "masses_amu": {"Mg": 24.3, "B": 10.8}, "1e20_per_cm3_as_percent_of_the_atoms": 0.12}, "method": {"programs": "VASP 6.6.1, with our own scripts for the relaxations and force constants", "steps": ["The defect's spin and starting structure were taken from a separate search of ours in VASP, among several structures.", "The aim was to relax it in r²SCAN in supercells of 64 and 216 sites, and in HSE06 and PBEsol in 64, in a uniform background charge, and to take its force constants from moving the nearby atoms by ±0.02 Å, for its scattering of phonons. The runs have a cutoff of 420 eV and one k-point, away from Γ, but for r²SCAN's relaxation in the small supercell, which has 4 symmetric ones."], "sites_in_the_supercells": {"small": 64, "large": 216}}, "no_result": "Relaxed in r²SCAN, in the small supercell with 4 symmetric k-points, its highest filled level lies only 0.02 eV below the lowest empty one of that spin. Its vibrations would then mix those levels, which force constants don't describe.", "structure": {"host": {"cell_in_Å": {"r²SCAN": {"a": 4.532}, "HSE06": {"a": 4.516}, "PBEsol": {"a": 4.521}}, "sites_in_r²SCAN": [["B", "4a", 0.0, 0.0, 0.0], ["P", "4c", 0.25, 0.25, 0.25]], "starting_structure": "a measured one from the Crystallography Open Database"}}, "notes": ["VASP prints its BRMIX warning once in a charged cell's first, rough run, since that starts from neutral atoms' density. That one is harmless."], "run_times": ["r²SCAN relaxation in VASP, 2 runs (64 atoms): 568 to 1,529 s each on 32 vCPUs (AMD EPYC)."]}